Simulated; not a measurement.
{"formula": "Sc6UO12", "space_group": "R-3", "property": "spin–orbit splittings at the band edges", "method": {"name": "r²SCAN with spin–orbit coupling", "program": "dft", "known_error": "In our tests on 11 semiconductors with no atom heavier than tellurium, r²SCAN's split-off energies were typically 5% under the measured ones (in Carrier and Wei, arXiv:cond-mat/0403409), while its gaps are usually too narrow, and its spin splittings have had only one test against measurement (Sakano et al., arXiv:1205.3005)."}, "notes": ["The bands, and so the gap, were made self-consistent with spin–orbit coupling, with no atom moved.", "The crystal has an inversion, which with time reversal keeps every level twofold, so no band's spins are split.", "Coordinates of k are in the reciprocal axes of the conventional cell.", "The remaining notes are on the crystal's structure and ground state.", "Where empty 5f levels set the gap, that in r²SCAN can be far narrower than a hybrid functional's, and we haven't tested it against measurement.", "With spin–orbit coupling a gap in r²SCAN is usually too narrow, so it needn't be nearer the real one than the gap without."], "structure": {"cell": {"a": 9.442, "c": 8.784}, "sites": [["Sc", "18f", 0.0274, 0.2446, 0.6358], ["U", "3a", 0, 0, 0], ["O", "18f", 0.0194, 0.1961, 0.8775], ["O", "18f", 0.0221, 0.2127, 0.3917]], "relaxed_in": "r²SCAN", "starting_structure": "a calculated one from the Alexandria database"}, "values": {"r²SCAN_gap_without_the_coupling_eV": 2.31, "r²SCAN_gap_with_the_coupling_eV": 2.01, "valence_top_at": "Γ", "conduction_bottom_at": "zone-boundary point k = (0, 1, 0.5)", "valence_spin_splitting_meV": 0, "valence_spin_splitting_coefficient_α_eV_Å": 0, "conduction_spin_splitting_meV": 0, "conduction_spin_splitting_coefficient_α_eV_Å": 0}, "ground_state": {"method": "r²SCAN", "program": "dft", "energy_above_hull_meV_per_atom": 7, "magnetic_order": "none"}, "notes_on_the_results": {"notes": ["Without the coupling, neither edge is a threefold level that lies clear of the other bands, so no split-off energy is given."]}, "run_times": {"this_property": ["r²SCAN+SOC single point with band energies (19 atoms, 54 k-points, with a search for the band edges over many further k-points): 9 s on 16 vCPUs (AMD EPYC)."]}}